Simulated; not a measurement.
{"formula": "Ba5Os3O15Cl", "space_group": "P6_3cm", "property": "electronic permittivity and Born charges", "method": {"name": "HSE06 perturbation theory, with the ions held, on the structure from r²SCAN, in its magnetic order", "program": "dft", "known_error": "In our tests of HSE06 on 15 magnetic insulators, beside four in which it gave no value or didn't finish, the electronic permittivity was typically 6% from the measured one, and no crystal's mean error was much over 10%, except in two compounds of Eu, whose values were 20 and 51% too high, but no tested crystal had a moment on a 4d or 5d metal."}, "notes": ["The indices and the reflectance, at normal incidence, hold well below the gap and above the vibrations, and the polarisability is by Clausius and Mossotti's relation. A single permittivity is a mean over directions, and the single index and the reflectance follow from the mean electronic permittivity. The principal indices are listed lowest first, and the birefringence is their spread.", "Tensors have x along a and y in the plane of a and b, and a Born tensor is that of the atom at its site's listed position, with a row for each direction of the field. An element's sites are numbered in the structure's order.", "The structure's stability wasn't tested in HSE06.", "The values leave out spin–orbit coupling.", "The remaining notes are on the crystal's structure and ground state.", "With spin–orbit coupling a gap in r²SCAN is usually too narrow, so it needn't be nearer the real one than the gap without.", "The magnetic orders were compared without spin–orbit coupling, which is strong on Os, and can change which is lowest.", "r²SCAN can choose the wrong magnetic order, or give one to a crystal that really has none."], "caution": "Some of these results are doubtful; see the notes after them.", "values": {"electronic_permittivity": 3.59, "refractive_index": 1.89, "principal_refractive_indices": [1.857, 1.913, 1.913], "birefringence": 0.056, "reflectance_below_the_gap": 0.096, "electronic_polarisability_Å3_per_formula_unit": 45.1, "electronic_permittivity_tensor": [[3.66, 0, 0], [0, 3.66, 0], [0, 0, 3.45]], "born_charges_e": [{"site": "Ba1", "mean": 2.86, "tensor": [[2.89, 0.27, 0], [-0.27, 2.89, 0], [0, 0, 2.81]]}, {"site": "Ba2", "mean": 2.85, "tensor": [[2.95, 0, -0.33], [0, 2.68, 0], [-0.17, 0, 2.92]]}, {"site": "Os", "mean": 4.15, "tensor": [[3.94, 0, -0.59], [0, 5.05, 0], [-0.99, 0, 3.45]]}, {"site": "Cl", "mean": -1.42, "tensor": [[-1.46, 0, 0], [0, -1.46, 0], [0, 0, -1.34]]}, {"site": "O1", "mean": -1.26, "tensor": [[-1.24, 0, -1.03], [0, -0.59, 0], [-1.06, 0, -1.97]]}, {"site": "O2", "mean": -1.8, "tensor": [[-3.0, 0.38, 0.12], [0.2, -1.31, -0.2], [0.52, -0.36, -1.08]]}, {"site": "O3", "mean": -1.79, "tensor": [[-2.39, -0.13, -0.9], [-0.19, -1.14, 0.04], [-0.83, 0.1, -1.83]]}]}, "structure": {"cell": {"a": 10.954, "c": 7.853}, "sites": [["Ba", "4b", "1/3", "2/3", 0], ["Ba", "6c", 0.2639, 0, 0.2337], ["Os", "6c", 0.3886, 0, 0.7866], ["Cl", "2a", 0, 0, 0.4538], ["O", "6c", 0.2947, 0, 0.6109], ["O", "12d", 0.13, 0.5527, 0.2555], ["O", "12d", 0.1312, 0.3889, 0.9332]], "relaxed_in": "r²SCAN", "starting_structure": "a calculated one from the Materials Project"}, "ground_state": {"method": "r²SCAN", "program": "dft", "energy_above_hull_meV_per_atom": 0, "magnetic_order": "ferromagnetic", "kind_of_order_is_decided_in_this_method": false}, "notes_on_the_results": {"notes": ["Where the gap without exact exchange is narrow or closed, as it is here, HSE06's electronic permittivity can be far off.", "The remaining notes are on the crystal's structure and ground state.", "The magnetic order is undecided, since the lowest states are too close to rank with confidence.", "The ground state's band edges weren't searched for again with spin–orbit coupling, so its gap with that may be too wide.", "Without a U, the gap in r²SCAN of a compound with moments on an open d shell can be several times too narrow."]}, "run_times": {"this_property": ["HSE06 single point (48 atoms, 12 k-points, spin-polarised): 2.2 min on 16 vCPUs (AMD EPYC).", "HSE06 DFPT permittivity and Born charges with their ground state (48 atoms, 12 k-points, further k-points of its own for the field's response, spin-polarised): 30 min on 32 vCPUs (Intel Xeon).", "Together these used 17 vCPU-hours."]}}